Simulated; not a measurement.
{"formula": "Bi4Ge3O12", "space_group": "I-43d", "property": "elastic stiffness", "method": {"name": "r²SCAN, from the stresses under strains of about 1% with the atoms relaxed, at 0 K", "program": "dft", "known_error": "In our tests of r²SCAN on semiconductors and insulators without moments, the bulk modulus was typically 6% from the measured one (167 crystals), and the shear modulus 4%, mostly too high (57)."}, "notes": ["The constants are the independent ones, in Voigt's notation.", "The first three moduli are a polycrystal's, as Hill's means of Reuss's and Voigt's bounds, and they give the sound speeds and the Debye temperature. The hydrostatic bulk modulus is a single crystal's, in the limit of zero pressure. The minimum conductivity is Cahill's estimate of what vibrations alone would carry in the same solid fully disordered, at high temperature, and isn't the crystal's.", "An elastically stable crystal can still have unstable vibrations.", "The values leave out spin–orbit coupling.", "The remaining notes are on the crystal's structure and ground state.", "With spin–orbit coupling a gap in r²SCAN is usually too narrow, so it needn't be nearer the real one than the gap without."], "caution": "The crystal's structure or ground state is in some doubt; see the notes after the results.", "values": {"bulk_modulus_GPa": 57.4, "shear_modulus_GPa": 45.3, "young_modulus_GPa": 108, "poisson_ratio": 0.19, "elastically_stable": true, "elastic_constants_GPa": {"C11": 120, "C12": 25.9, "C44": 44.0}, "density_g_per_cm3": 7.06, "hydrostatic_bulk_modulus_GPa": 57.4, "bulk_modulus_bounds_GPa": [57.4, 57.4], "shear_modulus_bounds_GPa": [45.2, 45.3], "universal_anisotropy_index": 0.01, "bulk_over_shear_modulus": 1.27, "young_moduli_along_x_y_z_GPa": [111, 111, 111], "linear_compressibilities_along_x_y_z_per_TPa": [5.8, 5.8, 5.8], "longitudinal_sound_speed_km_per_s": 4.08, "transverse_sound_speed_km_per_s": 2.53, "mean_sound_speed_km_per_s": 2.79, "debye_temperature_K": 334, "minimum_lattice_thermal_conductivity_W_per_m_K": 0.82}, "measured": ["Measured: C11 115.8 GPa (single crystal, 298 K).", "Measured: C12 27 GPa (single crystal, 298 K).", "Measured: C44 43.6 GPa (single crystal, 298 K).", "Measured: density 7.13 g/cm³ (cubic).", "Measured: density 7.13 g/cm³ (298 K)."], "structure": {"cell": {"a": 10.543}, "sites": [["Bi", "16c", 0.0865, 0.0865, 0.0865], ["Ge", "12a", 0.375, 0, 0.25], ["O", "48e", 0.0383, 0.1238, 0.6804]], "relaxed_in": "r²SCAN", "starting_structure": "a measured one from the Crystallography Open Database"}, "ground_state": {"method": "r²SCAN", "program": "dft", "energy_above_hull_meV_per_atom": 0, "magnetic_order": "none"}, "notes_on_the_results": {"notes": ["The remaining notes are on the crystal's structure and ground state.", "The ground state's band edges weren't searched for again with spin–orbit coupling, so its gap with that may be too wide.", "Without spin–orbit coupling, a wide gap in r²SCAN of an oxide of Bi is typically within about 10% of the measured edge of absorption."]}, "run_times": {"this_property": ["r²SCAN relaxation in a fixed cell for the elastic constants, 3 runs (38 atoms, 32 k-points): from 26 s (3 steps) to 92 s (7 steps) on 16 vCPUs (AMD EPYC), summing to 3.2 min."]}}